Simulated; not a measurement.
{"formula": "GaAs", "space_group": "F-43m", "property": "relaxed structure and ground state", "method": {"name": "optB88-vdW", "program": "VASP 6.6.1", "in_general": "The crystal is relaxed with density functional theory in VASP, a plane-wave PAW code, using optB88-vdW, a nonlocal van der Waals functional, with spin. DFT starts from a learned potential's guess (PET-MAD or PET-OMat) where that lies near the starting structure, and from the starting structure too where the guess goes far. A few collinear magnetic orders are tried wherever a moment survives, and the relaxation keeps the starting symmetry unless such an order lowers it. All this is at 0 K, for perfectly ordered crystals, without zero-point energy, spin–orbit coupling or a Hubbard U. VASP gives the energies, forces and stresses, and our own optimiser moves the atoms and the cell, with the stress corrected for the finite cutoff."}, "values": {"volume_Å3_per_atom": 23.58, "density_g_per_cm3": 5.09, "formation_energy_eV_per_atom": -0.349, "band_gap_eV": 0.06, "least_direct_gap_eV": 0.06, "magnetic_order": "none"}, "structure": {"cell": {"a": 5.735}, "sites": [["Ga", "4a", 0, 0, 0], ["As", "4c", 0.25, 0.25, 0.25]], "relaxed_in": "optB88-vdW", "starting_structure": "a measured one from the Crystallography Open Database", "before_relaxation": {"space_group": "F-43m", "cell": {"a": 5.654}, "sites": [["Ga", "4a", 0, 0, 0], ["As", "4c", 0.25, 0.25, 0.25]]}}, "measured": ["Measured at an unlisted temperature: a = 5.654 Å (Wyckoff, Crystal Structures, volume 1, 1963; COD 9008845). The relaxed volume is 4.4% larger."], "notes_on_the_results": {"notes": ["Relaxed GaAs: space group F-43m, 2 atoms in the primitive cell, 23.58 Å³ per atom, 5.09 g/cm³", "Neighbours: Ga has 4 As at 2.48 Å [GaAs₄ tetrahedron]. As has 4 Ga at 2.48 Å.", "Formation energy: −0.349 eV per atom, from α-Ga (space group Cmce) and grey As (space group R-3m).", "Magnetism: no moments survive from a start with parallel spins.", "Band gap (optB88-vdW): 0.06 eV, direct, at Γ."]}, "run_times": {"this_calculation": ["VASP, optB88-vdW single point (2 atoms, 5×5×5 k-mesh, spin-polarised, light settings): 28 s on 16 vCPUs (AMD EPYC).", "The learned potential PET-OMat, finite-difference Hessian to precondition DFT's relaxation, 2 runs (2 atoms): 9 s each on 4 vCPUs (AMD EPYC).", "VASP, optB88-vdW relaxation, 2 runs (2 atoms): 44 s (1,024 k-points, 3 steps) and 73 s (13×13×13 k-mesh, 5 steps) on 16 vCPUs (AMD EPYC).", "VASP, optB88-vdW single point with band energies (2 atoms, 1,024 k-points, bands at 100 k-points): 29 s on 16 vCPUs (AMD EPYC).", "Together these used 48 vCPU-minutes."]}}